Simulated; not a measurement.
{"formula": "ScZnGaGe", "space_group": "Pmmm", "property": "electric field gradients and quadrupole couplings", "method": {"name": "r²SCAN", "program": "dft", "known_error": "In our tests on 74 crystals, 83 quadrupole couplings of various elements lay typically 10% from the measured ones, and within 25% four times in five, though small ones can be far off."}, "notes": ["The gradients are for atoms at rest. Vzz is the tensor's principal value of largest size. A coupling is the size of eQVzz/h, for the isotope's tabulated quadrupole moment Q (Stone, IAEA, INDC(NDS)-0833, 2021)."], "caution": "Some of these results are doubtful; see the notes after them.", "structure": {"cell": {"a": 3.945, "b": 4.006, "c": 4.252}, "sites": [["Sc", "1a", 0, 0, 0], ["Zn", "1g", 0, 0.5, 0.5], ["Ga", "1d", 0.5, 0, 0.5], ["Ge", "1f", 0.5, 0.5, 0]], "relaxed_in": "r²SCAN", "starting_structure": "a calculated one from the Alexandria database"}, "values": {"sites": {"Sc": {"Vzz_1e21_V_per_m2": 0.5, "asymmetry": 0.15, "isotope": "45Sc", "quadrupole_coupling_size_MHz": 2.66, "highest_NQR_line_MHz": 0.568}, "Zn": {"Vzz_1e21_V_per_m2": 2.17, "asymmetry": 0.94, "isotope": "67Zn", "quadrupole_coupling_size_MHz": 6.4, "highest_NQR_line_MHz": 1.71}, "Ga": {"Vzz_1e21_V_per_m2": 5.77, "asymmetry": 1.0, "isotope": "69Ga", "quadrupole_coupling_size_MHz": 23.8, "highest_NQR_line_MHz": 13.8}, "Ge": {"Vzz_1e21_V_per_m2": 14.2, "asymmetry": 0.25, "isotope": "73Ge", "quadrupole_coupling_size_MHz": 67.3, "highest_NQR_line_MHz": 11.2}}}, "ground_state": {"method": "r²SCAN", "program": "dft", "energy_above_hull_meV_per_atom": 54, "magnetic_order": "none"}, "notes_on_the_results": {"notes": ["By Löwdin's projections, Ga's p orbital along the axis of Vzz holds 0.73 electrons, and the two across it 0.88 each on average. These counts move charge from anions to cations, so they compare only between sites with like neighbours, and to about 0.03 electron. In our tests an imbalance of under 0.2 electron followed the gradient poorly.", "At Sc, Zn and Ge, a coarser mesh of k-points may change the gradient by up to a quarter, or by 0.04 × 10²¹ V/m² where it is small.", "Where the asymmetry is near 1, Vzz's sign and axis say little."]}, "run_times": {"this_property": ["r²SCAN single point with electric field gradients, 2 runs (4 atoms): 11 s (5,850 k-points) and 27 s (15,120 k-points) on 16 vCPUs (AMD EPYC).", "r²SCAN single point (4 atoms, 3,120 k-points): 30 s on 4 vCPUs (AMD EPYC).", "Together these used 12 vCPU-minutes."]}}